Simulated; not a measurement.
{"formula": "ZnMoN2", "space_group": "P6_3mc", "property": "electronic permittivity and Born charges", "method": {"name": "HSE06 perturbation theory, with the ions held, on the structure from r²SCAN", "program": "dft", "known_error": "In our tests of HSE06 on 19 crystals without moments, the electronic permittivity was typically 2% from the measured one, and at worst 35% too low."}, "notes": ["The indices and the reflectance, at normal incidence, hold well below the gap and above the vibrations, and the polarisability is by Clausius and Mossotti's relation. A single permittivity is a mean over directions, and the single index and the reflectance follow from the mean electronic permittivity. The principal indices are listed lowest first, and the birefringence is their spread.", "Tensors have x along a and y in the plane of a and b, and a Born tensor is that of the atom at its site's listed position, with a row for each direction of the field. An element's sites are numbered in the structure's order.", "The structure's stability wasn't tested in HSE06."], "caution": "Some of these results are doubtful; see the notes after them.", "structure": {"cell": {"a": 2.915, "c": 11.409}, "sites": [["Zn", "2b", "1/3", "2/3", 0], ["Mo", "2b", "1/3", "2/3", 0.2294], ["N", "2b", "1/3", "2/3", 0.6125], ["N", "2b", "1/3", "2/3", 0.8355]], "relaxed_in": "r²SCAN", "starting_structure": "a calculated one from the Materials Project"}, "values": {"electronic_permittivity": 12.0, "refractive_index": 3.46, "principal_refractive_indices": [2.992, 3.67, 3.67], "birefringence": 0.678, "reflectance_below_the_gap": 0.304, "electronic_polarisability_Å3_per_formula_unit": 7.87, "electronic_permittivity_tensor": [[13.5, 0, 0], [0, 13.5, 0], [0, 0, 8.95]], "born_charges_e": [{"site": "Zn", "mean": 2.18, "tensor": [[1.76, 0, 0], [0, 1.76, 0], [0, 0, 3.02]]}, {"site": "Mo", "mean": 0.88, "tensor": [[1.07, 0, 0], [0, 1.07, 0], [0, 0, 0.51]]}, {"site": "N1", "mean": -1.87, "tensor": [[-1.73, 0, 0], [0, -1.73, 0], [0, 0, -2.16]]}, {"site": "N2", "mean": -1.19, "tensor": [[-1.09, 0, 0], [0, -1.09, 0], [0, 0, -1.37]]}]}, "ground_state": {"method": "r²SCAN", "program": "dft", "energy_above_hull_meV_per_atom": 8, "magnetic_order": "none"}, "notes_on_the_results": {"notes": ["Where the gap without exact exchange is narrow or closed, as it is here, HSE06's electronic permittivity can be far off.", "The remaining notes are on the crystal's structure and ground state.", "In r²SCAN, a gap as narrow as this crystal's is often half the real one, or less."]}, "run_times": {"this_property": ["HSE06 single point (8 atoms, 128 k-points): 52 s on 16 vCPUs (AMD EPYC).", "HSE06 DFPT permittivity and Born charges with their ground state (8 atoms, 128 k-points, 128-point k-mesh for the field's response in a reduced basis, 32-point k-mesh for the exact exchange in that response): 10 min on 16 vCPUs (AMD EPYC).", "Together these used 2.9 vCPU-hours."]}}